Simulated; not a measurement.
{"formula": "Zr2Rh2Ga3", "space_group": "C2/m", "property": "plasma frequency and Fermi velocity", "method": {"name": "r²SCAN", "program": "The DFT code and BoltzTraP2 26.3.1", "known_error": "In our tests on 28 metals, its plasma frequencies missed the measured ones by 13% in the median and were mostly too high, most of all in the magnets Fe and FeSn, at 1.7 and 2.6 times the measured."}, "notes": ["BoltzTraP2 interpolated the bands from 1411 irreducible k-points. The sums over the Fermi surface are at 300 K, without spin–orbit coupling. The plasma frequency is Drude's, unscreened. All electrons are taken to have one mean free path λ, which isn't calculated. Correlations that make electrons heavier are left out."], "structure": {"cell": {"a": 9.529, "b": 4.187, "c": 6.335, "beta": 111.83}, "sites": [["Zr", "4i", 0.3482, 0, 0.225], ["Rh", "4i", 0.358, 0, 0.7944], ["Ga", "2a", 0, 0, 0], ["Ga", "4i", 0.1154, 0, 0.4449]], "relaxed_in": "r²SCAN", "starting_structure": "a calculated one from the Alexandria database"}, "values": {"plasma_frequency_eV": 4.14, "rms_fermi_velocity_1e5_m_per_s": 4.74, "resistivity_times_mean_free_path_1e-16_ohm_m2": 15.3, "lowest_plasma_frequency_eV": 2.67, "highest_plasma_frequency_eV": 4.74, "resistivity_times_mean_free_path_along_best_axis_1e-16_ohm_m2": 11.2, "resistivity_times_mean_free_path_along_worst_axis_1e-16_ohm_m2": 31.1}, "ground_state": {"method": "r²SCAN", "program": "dft", "energy_above_hull_meV_per_atom": 50, "magnetic_order": "none"}, "notes_on_the_results": {"notes": ["The plasma frequency is 4.74 eV at 6° from [10−1], 4.67 along b and 2.67 at 20° from the normal to the ab plane, with a root mean square of 4.14. On their own k-mesh, these sums have 0.49 states per eV and atom at the Fermi level.", "The resistivity times λ is 11.2 × 10⁻¹⁶ Ω m² at 20° from a, 13.4 along b and 31.1 at 20° from the normal to the ab plane, with a harmonic mean of 15.3."]}, "run_times": {"this_property": ["r²SCAN single point with band energies, 5 runs (7 atoms, 450 k-points): from 8 s (bands at 186 k-points) to 18 s (bands at 1,411 k-points) on 16 vCPUs (AMD EPYC), summing to 62 s.", "BoltzTraP2, band interpolation and Boltzmann transport, 3 runs (7 atoms, 4 bands): from 7 s (186 irreducible k-points) to 14 s (1,411 irreducible k-points) on 4 vCPUs (Intel Xeon), summing to 29 s.", "Together these used 18 vCPU-minutes."]}}